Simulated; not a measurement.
{"formula": "Ir2In3", "space_group": "Immm", "property": "orbital make-up of the electronic states", "method": {"name": "r²SCAN, with Löwdin's projections of the states", "program": "our DFT code", "known_error": "In our tests on 61 crystals, our DFT code and VASP agreed within 0.05 eV on a centre and 1 point on a share nine times in ten, but another choice of orbitals often changes a share by 10 to 60% of itself, and typically moves a centre by 0.1 eV, or by 0.3 for an early metal's d and 0.7 for a metal's p."}, "notes": ["Our DFT code projects the states on free atoms' orbitals, made orthogonal by Löwdin's method, and our own script averages over energy, so counts and shares are approximate.", "A shell's centre is the mean energy of the middle 80% of its filled states, over all its element's atoms, and its marks are the means around their 10% and 90% points. Its count includes its share of the bonds, so a formally empty shell has one too.", "Energies are from the Fermi level, and states are counted down to −12 eV, or −17 for In 5s and In 5p. A shell may have gaps between its marks, so its centre is a mean and needn't be a level. Weight in a distant band can pull a mark far out, and the centre too.", "Densities of states are of both spins, and are converged to about 5%, except beside narrow peaks and in dips. Those at the Fermi level are averaged over about 0.1 eV, so beside a steep edge they take in its tail.", "The rest of the states lies in shells that aren't named, such as most elements' outer s, or in no orbital, as between the atoms. Most metals' empty p shells aren't projected on, so their neighbours' counts and shares take in part of that weight.", "These states are calculated without spin–orbit coupling, which would split In 5p and Ir 5d."], "caution": "The crystal's structure or ground state is in some doubt; see the notes after the results.", "values": {"filled_shells": {"Ir 5d": {"electrons_per_atom": 8.1, "centre_eV": -2.74, "lower_mark_eV": -4.9, "upper_mark_eV": -1.0}, "In 5s": {"electrons_per_atom": 1.0, "centre_eV": -6.26, "lower_mark_eV": -9.4, "upper_mark_eV": -2.5}, "In 5p": {"electrons_per_atom": 2.0, "centre_eV": -4.22, "lower_mark_eV": -8.3, "upper_mark_eV": -1.1}}, "states_at_the_fermi_level_per_eV_per_atom": 0.39, "mean_states_per_eV_per_atom_in_ranges_from_the_fermi_level": {"−1.5 to 0 eV": 0.52, "−0.3 to 0 eV": 0.37, "0 to 0.3 eV": 0.36, "0 to 1.5 eV": 0.35}, "shares_at_the_fermi_level_percent": {"Ir 5d": 50, "In 5p": 34, "In 5s": 9, "the rest": 7}, "states_at_the_fermi_level_per_eV_per_atom_of_its_element": {"Ir 5d": 0.49, "In 5s": 0.057, "In 5p": 0.23}}, "structure": {"cell": {"a": 4.242, "b": 5.773, "c": 7.791}, "sites": [["Ir", "4g", 0, 0.2756, 0], ["In", "2b", 0, 0.5, 0.5], ["In", "4i", 0, 0, 0.3006]], "relaxed_in": "r²SCAN", "starting_structure": "a calculated one from the Alexandria database"}, "ground_state": {"method": "r²SCAN", "program": "our DFT code", "energy_above_hull_meV_per_atom": 43, "magnetic_order": "none"}, "notes_on_the_results": {"notes": ["Within 1.5 eV of the Fermi level the density of states, per eV and atom and averaged over about 0.1 eV, is highest (0.72) at −0.90 eV. Within 1.5 eV of the Fermi level it is lowest (0.29) at +0.60 eV.", "The remaining notes are on the crystal's structure and ground state.", "Another structure of this formula, one from Alexandria in space group P-3m1, lies 18 meV per atom below the crystal."]}, "run_times": {"this_property": ["Our DFT code, r²SCAN single point with density of states (5 atoms, 10×10×10 k-mesh, 19×19×19 k-mesh for the density of states): 47 s on 16 vCPUs (Intel Xeon)."]}}